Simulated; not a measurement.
{"formula": "Y3Au2Zn2Si4", "space_group": "Immm", "property": "electric field gradients and quadrupole couplings", "method": {"name": "r²SCAN", "program": "dft", "known_error": "These runs use's own PAW data, which differ from the ground state's."}, "notes": ["The gradients are for atoms at rest. Vzz is the tensor's principal value of largest size. A coupling is the size of eQVzz/h, for the isotope's tabulated quadrupole moment Q (Stone, IAEA, INDC(NDS)-0833, 2021). A site's number counts its element's sites in the structure's order.", "Spin–orbit coupling is left out, which can move the gradients at and beside Au. In our tests it moved some heavy elements' by next to nothing, and Bi's in Bi₂Se₃ by over half."], "caution": "Some of these results are doubtful; see the notes after them.", "structure": {"cell": {"a": 4.136, "b": 4.142, "c": 24.41}, "sites": [["Y", "2a", 0, 0, 0], ["Y", "4j", 0.5, 0, 0.3557], ["Au", "4i", 0, 0, 0.2516], ["Zn", "4j", 0.5, 0, 0.0939], ["Si", "4i", 0, 0, 0.4523], ["Si", "4j", 0.5, 0, 0.1889]], "relaxed_in": "r²SCAN", "starting_structure": "a calculated one from the Open Quantum Materials Database"}, "values": {"sites": {"Y1": {"Vzz_1e21_V_per_m2": -2.43, "asymmetry": 0.01}, "Y2": {"Vzz_1e21_V_per_m2": -1.27, "asymmetry": 0.04}, "Au": {"Vzz_1e21_V_per_m2": -9.71, "asymmetry": 0.37, "Vzz_axis": "along c", "isotope": "197Au", "quadrupole_coupling_size_MHz": 128, "highest_NQR_line_MHz": 65.7}, "Zn": {"Vzz_1e21_V_per_m2": -1.86, "asymmetry": 0.91, "isotope": "67Zn", "quadrupole_coupling_size_MHz": 5.48, "highest_NQR_line_MHz": 1.47}, "Si1": {"Vzz_1e21_V_per_m2": 0.91, "asymmetry": 0.15}, "Si2": {"Vzz_1e21_V_per_m2": 0.17, "asymmetry": 0.13}}}, "ground_state": {"method": "r²SCAN", "program": "dft", "energy_above_hull_meV_per_atom": 70, "magnetic_order": "none"}, "notes_on_the_results": {"notes": ["By Löwdin's projections in the DFT code, Au's d orbitals hold 9.59 electrons, and dxy + dx²−y² − (dxz + dyz)/2 − dz² is +0.04, with z along the axis of Vzz. These counts move charge from anions to cations, so they compare only between sites with like neighbours, and to about 0.03 electron. A positive imbalance makes Vzz more positive, but uneven p orbitals, which aren't counted, often outweigh it.", "The gradient at Au is less sure than the known error says. Those of linear gold(I) were 11 to 38% too small, and those of square-planar gold(III) up to 1.9 mm/s off, most of all where the measured one is near zero.", "At Y1, Y2, Zn, Si1 and Si2, a coarser mesh of k-points may change the gradient by up to a quarter, or by 0.04 × 10²¹ V/m² where it is small.", "Where the asymmetry is near 1, Vzz's sign and axis say little."]}, "run_times": {"this_property": ["r²SCAN single point with electric field gradients (11 atoms, 945 k-points): 82 s on 4 vCPUs (Intel Xeon).", "r²SCAN single point with electric field gradients on a coarser k-mesh as a check (11 atoms, 400 k-points): 27 s on 4 vCPUs (Intel Xeon).", "r²SCAN single point (11 atoms, 400 k-points): 56 s on 4 vCPUs (Intel Xeon).", "Together these used 11 vCPU-minutes."]}}